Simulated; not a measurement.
{"step": "SiHF3* → SiF3* + H*", "face": "CoSi₂(111)", "about": "Part of a network of reactions for the thermal atomic layer deposition of CoSi2 on itself. The slab was cut from the crystal at rev-vdW-DF2's lattice (a = 5.349 Å), and is 10.7 Å thick, with its lowest 50% of atoms held and Si outermost. In rev-vdW-DF2 it had the lowest surface energy of 18 endings of 9 low-index faces that aren't polar, each in its smallest cell, at chemical potentials midway between those of the film's equilibria with its two neighbouring solids. In rev-vdW-DF2's tests of this slab with Cl, CO and an adatom, a finer k-mesh than the energies' moved an energy of adsorption by up to 0.02 eV (1.6%), a wider cell (where the site was the same) by 0.01 eV (1.2%), and more held layers by 0.09 eV (7.5%), where the percentages are of those energies' mean size.", "method": "Plane-wave PAW DFT in our DFT code. rev-vdW-DF2 made the structures and vibrations, from starts that learned potentials proposed, and r²SCAN+rVV10, optB88-vdW and RPBE are single points on those structures. optB88-vdW is close kin to rev-vdW-DF2, so their agreement shows little, and RPBE has no dispersion, so it binds large fragments too weakly. A star marks what is adsorbed. Each fragment is alone in its cell on a clean face, where a film that grows is crowded and rough. Energies are electronic, with no zero-point energy unless they say so. The slab is Co36Si72, with its lowest 54 atoms held, in a cell of 1.12 nm² by 30 Å, with a dipole correction. Its k-mesh is 2×2 shifted for structures and 3×3 shifted for energies, which are extrapolated from a Gaussian smearing of 0.2 eV. Each energy had a search for lower electronic states. rev-vdW-DF2's also tested for a magnet, and the other methods have spin only where it found one. Wavenumbers are with the slab held still, so by the reduced mass the stretch of a bond to one of its atoms is too low, by up to about half where that atom is much the lighter. Reactants and products are each at their lowest found, and apart, from runs that aren't among those timed here. For a metal complex that any cycle doses, a whole silane, H2, O2, O3 and N2O, that is only among the forms in which it lands from the gas. Free molecules and solids were relaxed in rev-vdW-DF2 too, in cells and meshes of their own, and each method has one cutoff for them and the slab. Atoms count as bonded within 1.22 times the sum of their covalent radii plus 0.1 Å, and hollows of different stacking aren't told apart.", "search": "The learned potential PET-MAD began 18 scans and 40 guesses with the bonds half made, and refined the lowest, which it also tried at 24 other places. Another learned potential climbed from 32 copies of the lowest tops. DFT tried 3 of the lowest paths, and a lower one may exist. Moves between sites and conformers are taken to be faster than the step. One calculator jumped between all these structures, which is the likely cause of any warning on its trajectory's energy.", "known_errors": ["Against 15 barriers of small molecules on Ru, Rh, Ir and NiAl, derived from measurements (three are those of functionals that match molecular beams, one of them RPBE), the mean absolute error was 0.41 eV (46% of the mean size) in rev-vdW-DF2, 0.50 (55%) in r²SCAN+rVV10, 0.35 (39%) in optB88-vdW and 0.16 (18%) in RPBE. On average rev-vdW-DF2 put the 7 from the gas 0.56 eV (77%) too low, the 5 splittings on the surface 0.29 eV (31%) too low and the 3 recombinations 0.28 eV (22%) too high. In rev-vdW-DF2, 29 differences between them of over 0.2 eV (0.87 on average) were 58% off, and 86% had the right sign. So rev-vdW-DF2 missed our pass mark (0.2 eV and 25%, with differences under 50% off and 85% right in sign). RPBE met it. Trends between faces are barely tested. No measured case had a halogen, a precursor or a large ligand, or was on Mo or a silicide.", "A random 162 steps were searched again on PET-MAD alone, about three times as hard and from another seed. In rev-vdW-DF2 its top was over 0.1 eV lower (about 14% of a typical barrier) in 24, and that much higher in 11. Only 10 of the lower ones were converged saddles that lead to the products, and those were at most 0.5 eV lower.", "As a test of the program alone, VASP made r²SCAN+rVV10 single points on the same structures for 1099 steps of smaller fragments without spin. Its barriers differed from our DFT code's by a mean 0.004 eV (0.6% of their mean size), and by at most 0.03."], "outcome": "The top is a saddle that was converged on DFT's forces, with a negative curvature along its mode. DFT relaxations from its two sides gave the structures before and after it. Those could stop at 0.05 eV/Å, so either may be a shelf and no true minimum. It's the highest point of a path of several stages, not all of which DFT followed. The reactants are still whole on both sides of this saddle, so it only changes how they're bound. ", "top_above_the_reactants_eV": {"rev-vdW-DF2": 0.53, "r²SCAN+rVV10": 0.37, "optB88-vdW": 0.59, "RPBE": 0.7, "range": "0.33 eV, 60% of their mean size (0.22 eV without RPBE)"}, "top_above_the_free_molecule_eV": {"rev-vdW-DF2": 0.32, "r²SCAN+rVV10": 0.14, "optB88-vdW": 0.32, "RPBE": 0.79, "range": "0.65 eV, 166% of their mean size (0.18 eV without RPBE)", "signs": "agree"}, "reaction_energy_eV": {"rev-vdW-DF2": -0.97, "r²SCAN+rVV10": -1.25, "optB88-vdW": -0.84, "RPBE": -0.68, "range": "0.57 eV, 61% of their mean size (0.41 eV without RPBE)", "signs": "agree"}, "rates": {"about": "By transition-state theory, at kT/h over the highest in free energy of the top and the two sides, with no tunnelling, diffusion or count of equivalent paths. Where two fragments meet, a constant is per site, and is to be multiplied by both coverages. The adsorbate's atoms vibrate harmonically on a rigid slab, with imaginary modes and those under 50 cm⁻¹ raised to that, which understates the entropy of what is loosely bound.", "°C": [200, 300, 400], "forward": {"rev-vdW-DF2_zero_point_change_to_the_top_eV": -0.04, "rev-vdW-DF2_prefactor_over_the_top_at_300_°C_per_s": "5.3e+11", "log10_rate_constant_per_s": {"rev-vdW-DF2": [6.5, 7.4, 8.1], "r²SCAN+rVV10": [8.2, 8.8, 9.3], "optB88-vdW": [5.8, 6.9, 7.6], "RPBE": [4.6, 5.9, 6.8], "range": [3.6, 2.9, 2.5], "range_without_RPBE": [2.4, 1.9, 1.7]}}, "backward": {"rev-vdW-DF2_zero_point_change_to_the_top_eV": 0.02, "rev-vdW-DF2_prefactor_over_the_top_at_300_°C_per_s": "1.3e+13", "log10_rate_constant_per_s": {"rev-vdW-DF2": [-3.0, -0.2, 1.8], "r²SCAN+rVV10": [-4.4, -1.3, 0.9], "optB88-vdW": [-2.3, 0.4, 2.3], "RPBE": [-1.8, 0.8, 2.6], "range": [2.6, 2.1, 1.7], "range_without_RPBE": [2.1, 1.7, 1.4]}}, "from_the_gas": {"about": "Of an ideal gas that is trapped at every collision, and then either leaves or takes this step, on 15 sites a nm².", "collisions_per_site_and_s_at_10_Pa": [8700.0, 7900.0, 7300.0], "log10_chance_per_collision": {"rev-vdW-DF2": [-7.0, -6.2, -5.7], "r²SCAN+rVV10": [-5.0, -4.6, -4.3], "optB88-vdW": [-6.9, -6.2, -5.6], "RPBE": [-11.9, -10.3, -9.1], "range": [6.9, 5.7, 4.8], "range_without_RPBE": [2.0, 1.6, 1.4]}}}, "in_rev-vdW-DF2": {"apart": {"SiHF3*": "no bond to the slab", "SiF3*": "Si to 1 Co and 3 Si", "H*": "H to 1 Co and 1 Si"}, "along_the_path": {"before": {"eV_against_the_top_on_the_structures_mesh": -0.55, "parting_Si2–H3_Å": 1.47, "bonded": "no bond to the slab"}, "top": {"eV_against_the_top_on_the_structures_mesh": 0.0, "parting_Si2–H3_Å": 1.52, "bonded": "H to 1 Co"}, "after": {"eV_against_the_top_on_the_structures_mesh": -0.79, "parting_Si2–H3_Å": 2.01, "bonded": "Si to 1 Co and 2 Si; H to 1 Co and 1 Si"}}, "at_the_top": {"bonds_to_the_slab_Å": {"H3–Co(s)": [1.83]}, "own_bonds_Å": {"F1–Si2": 1.58, "Si2–H3": 1.52, "Si2–F4": 1.58, "Si2–F5": 1.58}, "bader_charge_e": -0.03, "bader_charges_e": {"F1": -0.85, "Si2": 3.12, "H3": -0.63, "F4": -0.84, "F5": -0.83}, "work_function_eV": {"clean": 5.15, "with_it": 5.13}, "d_band_centre_of_the_bonded_atoms_when_clean_eV": -1.26, "largest_move_of_a_slab_atom_Å": 0.2, "wavenumbers_cm-1": "49i 14 27 33 87 102 285 287 382 595 769 841 948 956 1845", "structure_Å": "F1 0.00 0.00 2.90; Si2 -1.37 -0.76 2.71; H3 -1.94 -0.59 1.31; F4 -1.18 -2.29 3.05; F5 -2.44 -0.14 3.70; Co(s) -1.60 -0.71 -0.48"}}, "notes": ["SiHF3* is taken as it lands from the gas, with no full bond from its Si to the slab. A form with one may be much lower, and may be the one in which it lands on another face."], "run_times": ["a search for a fragment's poses with the learned potential PET-MAD (113 atoms): 679 s on 16 vCPUs (Intel Xeon).", "a search for a step's saddles with the learned potential PET-MAD (113 atoms): 3,378 s on 16 vCPUs (AMD EPYC).", "rev-vdW-DF2 search for a saddle and its ends in our DFT code, with the learned potential PET-MAD choosing the steps, 2 runs (113 atoms): 470 to 658 s each on 16 vCPUs (AMD EPYC).", "rev-vdW-DF2 relaxation of a slab in our DFT code (108 atoms): 32 s on 16 vCPUs (AMD EPYC).", "rev-vdW-DF2 single point on a slab in our DFT code, with a search for lower electronic states, 3 runs (108 to 113 atoms): 27 to 1,325 s each on 16 vCPUs (AMD EPYC, Intel Xeon).", "r²SCAN+rVV10 single point on a slab in our DFT code, with a search for lower electronic states, 2 runs (108 to 113 atoms): 159 to 211 s each on 16 vCPUs (AMD EPYC).", "optB88-vdW single point on a slab in our DFT code, with a search for lower electronic states, 2 runs (108 to 113 atoms): 43 to 50 s each on 16 vCPUs (AMD EPYC).", "RPBE single point on a slab in our DFT code, with a search for lower electronic states, 2 runs (108 to 113 atoms): 38 to 54 s each on 16 vCPUs (AMD EPYC).", "searches for saddles and their ends with a learned potential, and not DFT (113 atoms): 23 s on one shared H100.", "rev-vdW-DF2 force constants of an adsorbate by finite differences in our DFT code (113 atoms): 1,173 s on 16 vCPUs (Intel Xeon)."]}